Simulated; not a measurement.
{"formula": "CoPtF6", "space_group": "R-3", "property": "band gap and magnetic moments under pressure", "method": {"name": "r²SCAN+U (U = 2.3 eV on Co), from cells of slightly less and more volume with the shape and atoms relaxed, at 0 K", "program": "dft", "known_error": "In our tests of r²SCAN on nine mostly stiff crystals without moments, the gap's dE/d ln V was on average 1.0 eV from the measured one and its dE/dP 7 meV per GPa, though a soft crystal's error per GPa can be many times that, and those tests say nothing of a magnet's slopes."}, "notes": ["The slopes leave out spin–orbit coupling, which can change them.", "The remaining notes are on the crystal's structure and ground state.", "In our tests on five chlorides and bromides, the gap in r²SCAN with a U was up to 1.5 eV too narrow. We have tested no fluoride, whose gap may be several eV too narrow.", "r²SCAN+U can choose the wrong magnetic order, or give one to a crystal that really has none."], "caution": "Some of these results are doubtful; see the notes after them.", "structure": {"cell": {"a": 4.995, "c": 13.691}, "sites": [["Co", "3a", 0, 0, 0], ["Pt", "3b", 0, 0, 0.5], ["F", "18f", 0.0087, 0.354, 0.2487]], "relaxed_in": "r²SCAN+U (U = 2.3 eV on Co)", "starting_structure": "a measured one from the Crystallography Open Database"}, "values": {"gap_slope_with_pressure_meV_per_GPa": 17.5, "gap_slope_with_log_volume_eV": -0.69, "least_direct_gap_slope_with_log_volume_eV": -0.25, "log_moment_slope_with_log_volume": -0.01, "hydrostatic_bulk_modulus_GPa": 39.7}, "ground_state": {"method": "r²SCAN+U", "program": "dft", "energy_above_hull_meV_per_atom": 0, "band_gap_eV": 2.49, "band_gap_with_spin_orbit_eV": 2.45, "magnetic_order": "ferromagnetic"}, "notes_on_the_results": {"notes": ["With 2% less and more volume (steps of 0.02 in ln V), and the shape and atoms relaxed, in the same magnetic order, the pressure changes by +0.87 and −0.72 GPa, which is a bulk modulus of 39.7 GPa. Each 1% of volume changes a by 0.50% and c by 0.01%.", "The r²SCAN+U gap changes by +12 meV when squeezed and by −16 meV when stretched, so dE/d ln V is −0.69 eV and dE/dP is 17.5 meV per GPa.", "The least direct gap changes by +3 meV when squeezed and by −7 meV when stretched, so its dE/d ln V is −0.25 eV and its dE/dP is 6.3 meV per GPa. The two sides differ, so that slope is rough.", "The integral of the spin density's size, which is 0.38 μB per atom, changes by +0.03% when squeezed and by −0.03% when stretched, so d ln m/d ln V is −0.01. The net moment doesn't change.", "A slope of under 1 eV in the volume is within the method's error, so even its sign is unsure."]}, "run_times": {"this_property": ["r²SCAN+U relaxation in a fixed cell, 7 runs (8 atoms, 432 k-points, spin-polarised): from 13 s (1 step) to 70 s (4 steps) on 16 vCPUs, summing to 3.2 min.", "r²SCAN+U single point with band energies, 3 runs (8 atoms, 432 k-points, bands at 40 k-points, spin-polarised): 9 to 24 s each on 16 vCPUs (AMD EPYC), summing to 47 s.", "Together these used 63 vCPU-minutes."]}}